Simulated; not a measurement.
{"formula": "Cu2Al3", "space_group": "P-3m1", "property": "core-level shift in X-ray photoemission", "of": {"line": "Al 2p", "reference": "aluminium, in space group 225"}, "method": {"name": "r²SCAN without spin–orbit coupling, with a core electron lifted to the Fermi level on one atom in a supercell of 40 atoms, and the valence electrons relaxed (ΔSCF). Our own script subtracts the reference crystal's result", "program": "VASP 6.6.1", "known_error": "In our tests on 43 lines of metals it missed the measured shifts by 0.3 eV on average, and Pd's and Pt's in intermetallics were about 0.6 too high."}, "notes": ["The sites of Al are numbered as the structure lists them, and a value without a site is the mean over its atoms.", "A positive shift is a higher binding energy than the reference's. The initial-state part is from the level's depth in the ground state, and the screening part is positive where the hole is screened less well than in the reference. Satellites, vibrations and surfaces are left out.", "The level's depth is from the crystal's own cell, and the screening part from two runs of the supercell with the same settings, with the hole and without. There the hole's atom is a species of its own, and the others may have softer PAW files.", "The reference was calculated at its measured structure."], "values": {"binding_energy_from_the_fermi_level_eV": 72.97, "binding_energy_shift_eV": 0.27, "initial_state_part_eV": 0.16, "screening_part_eV": 0.11, "binding_energy_from_the_fermi_level_by_site_eV": {"Al1": 72.97, "Al2": 72.97}, "binding_energy_shift_by_site_eV": {"Al1": 0.27, "Al2": 0.27}, "initial_state_part_by_site_eV": {"Al1": 0.17, "Al2": 0.16}, "screening_part_by_site_eV": {"Al1": 0.09, "Al2": 0.11}, "counted_from": "the Fermi level", "reference_counted_from": "the Fermi level"}, "structure": {"cell": {"a": 4.1, "c": 4.995}, "sites": [["Cu", "2d", "1/3", "2/3", 0.16], ["Al", "1a", 0, 0, 0], ["Al", "2d", "1/3", "2/3", 0.65]], "relaxed_in": "r²SCAN", "starting_structure": "a calculated one from the Materials Project"}, "ground_state": {"method": "r²SCAN", "program": "our DFT code", "energy_above_hull_meV_per_atom": 30, "magnetic_order": "none"}, "run_times": {"this_property": ["VASP, r²SCAN ground state with its core levels, 2 runs: 12 s (1 atom, 23×23×23 k-mesh) and 47 s (5 atoms, 1,152 k-points) on 16 vCPUs (AMD EPYC).", "VASP, r²SCAN ΔSCF core-level binding energy from a ground state and a core-hole run, 3 runs (4×4×4 k-mesh): from 77 s (27 atoms) to 9.8 min (40 atoms) on 16 vCPUs, summing to 16 min.", "Together these used 4.6 vCPU-hours.", "Its runs, timed or not, include those on its reference."]}}